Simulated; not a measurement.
{"series": "Permittivity and gap: rutile TiO₂ with 2 M for Ti and 1 O vacancy in 8 formula units, in the lowest arrangement found, as a (110) film at +2% biaxial strain", "what_changes": "M", "about": "These values are gathered from the members' own records, and the series may have further members that aren't given here. A pair of members is compared in the methods that have both. The methods disagree on it if two put it in opposite orders, each by more than any stated margin, and it's otherwise too close to tell if one is within that margin. Signs are counted likewise. A percentage is null where the mean size is within the margin. Agreement between methods doesn't show that they're right.", "quantities": [{"quantity": "1000 over the static permittivity normal to the film", "methods_and_checks": ["DFT in VASP at 0 K, in small ordered cells, from structures that the learned potential PET-MAD proposed. Each functional has its own relaxations. A ferroelectric cell's permittivity is that of one frozen domain. So a dopant or strain that makes it more polar can lower it here, and yet raise it at room temperature, by bringing the Curie point nearer. No such permittivity has a check against measurements. Of the checks against measurements that bear on such cells, r²SCAN+rVV10 passed 1 and missed 4, as the members' records say. It missed the check of changes with doping and alloying. A doped cell is one arrangement in one shape of cell, either of which can decide the sign of a change. Undoped rutile TiO₂ is much too soft here. Its permittivity in r²SCAN+rVV10 is about 270 along a and 440 along c, against a measured 90 and 167 at room temperature, and 115 and 251 at 4 K (Samara and Peercy). So it probably turns polar too readily with strain or dopants. In PBEsol even the stress-free crystal distorts, by its vibration at (½, ½, ¼), which the real one doesn't."], "members": [{"member": "Al", "note": "As the cell repeats, its added Al atoms form endless sheets of sites under 4.7 Å apart. By formal charges, its ions' shifts give a polarisation in µC/cm² of 14.5 in r²SCAN+rVV10, 16.7 in PBEsol and 13.8 in the LDA. Its own record lists a doubt.", "r²SCAN+rVV10": 24.4, "PBEsol": 25.8, "LDA": 19.1}, {"member": "Ga", "note": "As the cell repeats, its added Ga atoms form endless rows of sites under 4.7 Å apart. By formal charges, its ions' shifts give a polarisation in µC/cm² of 14.1 in r²SCAN+rVV10, 15.1 in PBEsol and 14.1 in the LDA. Its own record lists a doubt.", "r²SCAN+rVV10": 18.9, "PBEsol": 16.8, "LDA": 19.6}, {"member": "La", "note": "By formal charges, its ions' shifts give a polarisation in µC/cm² of 11.4 in r²SCAN+rVV10, 9.1 in PBEsol and 10.2 in the LDA. Its own record lists a doubt.", "r²SCAN+rVV10": 71.4, "PBEsol": 71.6, "LDA": 74.0}, {"member": "Sc", "note": "As the cell repeats, its added Sc atoms form endless sheets of sites under 4.7 Å apart. By formal charges, its ions' shifts give a polarisation in µC/cm² of 5.4 in r²SCAN+rVV10, 5.4 in PBEsol and 3.9 in the LDA. Its own record lists a doubt.", "r²SCAN+rVV10": 44.0, "PBEsol": 41.9, "LDA": 39.9}, {"member": "Y", "note": "As the cell repeats, its added Y atoms form endless sheets of sites under 4.7 Å apart. By formal charges, its ions' shifts give a polarisation in µC/cm² of 10 in r²SCAN+rVV10, 9.9 in PBEsol and 8.8 in the LDA. Its own record lists a doubt.", "r²SCAN+rVV10": 72.0, "PBEsol": 70.0, "LDA": 68.9}], "agreement": {"margin": 0.7, "all methods": {"on_each_member's_sign": {"agree": 5, "disagree": 0}, "on_each_pair's_order": {"agree": 8, "disagree": 0, "too_close_to_tell": 2}}, "PBEsol against r²SCAN+rVV10": {"on_each_member's_sign": {"agree": 5, "disagree": 0}, "on_each_pair's_order": {"agree": 9, "disagree": 0, "too_close_to_tell": 1}, "mean_difference": -0.92, "mean_absolute_difference_as_percent_of_the_mean_size": 3.4, "mean_absolute_difference_in_changes_between_members_as_percent_of_their_mean_size": 6.1}, "LDA against r²SCAN+rVV10": {"on_each_member's_sign": {"agree": 5, "disagree": 0}, "on_each_pair's_order": {"agree": 8, "disagree": 0, "too_close_to_tell": 2}, "mean_difference": -1.84, "mean_absolute_difference_as_percent_of_the_mean_size": 6.8, "mean_absolute_difference_in_changes_between_members_as_percent_of_their_mean_size": 13.4}}}, {"quantity": "1000 over the mean static permittivity", "methods_and_checks": ["DFT in VASP at 0 K, in small ordered cells, from structures that the learned potential PET-MAD proposed. Each functional has its own relaxations. A ferroelectric cell's permittivity is that of one frozen domain. So a dopant or strain that makes it more polar can lower it here, and yet raise it at room temperature, by bringing the Curie point nearer. No such permittivity has a check against measurements. Of the checks against measurements that bear on such cells, r²SCAN+rVV10 passed 1 and missed 4, as the members' records say. It missed the check of changes with doping and alloying. A doped cell is one arrangement in one shape of cell, either of which can decide the sign of a change. Undoped rutile TiO₂ is much too soft here. Its permittivity in r²SCAN+rVV10 is about 270 along a and 440 along c, against a measured 90 and 167 at room temperature, and 115 and 251 at 4 K (Samara and Peercy). So it probably turns polar too readily with strain or dopants. In PBEsol even the stress-free crystal distorts, by its vibration at (½, ½, ¼), which the real one doesn't."], "members": [{"member": "Al", "note": "As the cell repeats, its added Al atoms form endless sheets of sites under 4.7 Å apart. By formal charges, its ions' shifts give a polarisation in µC/cm² of 14.5 in r²SCAN+rVV10, 16.7 in PBEsol and 13.8 in the LDA. Its own record lists a doubt.", "r²SCAN+rVV10": 18.1, "PBEsol": 19.9, "LDA": 16.6}, {"member": "Ga", "note": "As the cell repeats, its added Ga atoms form endless rows of sites under 4.7 Å apart. By formal charges, its ions' shifts give a polarisation in µC/cm² of 14.1 in r²SCAN+rVV10, 15.1 in PBEsol and 14.1 in the LDA. Its own record lists a doubt.", "r²SCAN+rVV10": 17.8, "PBEsol": 16.9, "LDA": 17.5}, {"member": "La", "note": "By formal charges, its ions' shifts give a polarisation in µC/cm² of 11.4 in r²SCAN+rVV10, 9.1 in PBEsol and 10.2 in the LDA. Its own record lists a doubt.", "r²SCAN+rVV10": 34.5, "PBEsol": 33.4, "LDA": 38.1}, {"member": "Sc", "note": "As the cell repeats, its added Sc atoms form endless sheets of sites under 4.7 Å apart. By formal charges, its ions' shifts give a polarisation in µC/cm² of 5.4 in r²SCAN+rVV10, 5.4 in PBEsol and 3.9 in the LDA. Its own record lists a doubt.", "r²SCAN+rVV10": 8.2, "PBEsol": 9.6, "LDA": 11.7}, {"member": "Y", "note": "As the cell repeats, its added Y atoms form endless sheets of sites under 4.7 Å apart. By formal charges, its ions' shifts give a polarisation in µC/cm² of 10 in r²SCAN+rVV10, 9.9 in PBEsol and 8.8 in the LDA. Its own record lists a doubt.", "r²SCAN+rVV10": 18.0, "PBEsol": 17.1, "LDA": 20.6}], "agreement": {"margin": 0.5, "all methods": {"on_each_member's_sign": {"agree": 5, "disagree": 0}, "on_each_pair's_order": {"agree": 7, "disagree": 2, "too_close_to_tell": 1}}, "PBEsol against r²SCAN+rVV10": {"on_each_member's_sign": {"agree": 5, "disagree": 0}, "on_each_pair's_order": {"agree": 7, "disagree": 0, "too_close_to_tell": 3}, "mean_difference": 0.06, "mean_absolute_difference_as_percent_of_the_mean_size": 6.3, "mean_absolute_difference_in_changes_between_members_as_percent_of_their_mean_size": 15.3}, "LDA against r²SCAN+rVV10": {"on_each_member's_sign": {"agree": 5, "disagree": 0}, "on_each_pair's_order": {"agree": 7, "disagree": 0, "too_close_to_tell": 3}, "mean_difference": 1.58, "mean_absolute_difference_as_percent_of_the_mean_size": 11.9, "mean_absolute_difference_in_changes_between_members_as_percent_of_their_mean_size": 26.5}}}, {"quantity": "the permittivity between fields of ±1 MV/cm normal to the film", "methods_and_checks": ["DFT in VASP at 0 K, in small ordered cells, from structures that the learned potential PET-MAD proposed. Each functional has its own relaxations. Of the checks against measurements that bear on such cells, r²SCAN+rVV10 passed none and missed 1, as the members' records say. A doped cell is one arrangement in one shape of cell, either of which can decide the sign of a change."], "members": [{"member": "Al", "note": "As the cell repeats, its added Al atoms form endless sheets of sites under 4.7 Å apart. Its own record lists a doubt.", "r²SCAN+rVV10": 44.7, "PBEsol": 41.1, "LDA": 134.0}, {"member": "Ga", "note": "As the cell repeats, its added Ga atoms form endless rows of sites under 4.7 Å apart. Its own record lists a doubt.", "r²SCAN+rVV10": 52.3, "PBEsol": 57.9, "LDA": 50.1}, {"member": "La", "note": "Its own record lists a doubt.", "r²SCAN+rVV10": 14.0, "PBEsol": 14.0, "LDA": 13.5}, {"member": "Sc", "note": "As the cell repeats, its added Sc atoms form endless sheets of sites under 4.7 Å apart. Its own record lists a doubt.", "r²SCAN+rVV10": 22.8, "PBEsol": 24.1, "LDA": 25.2}, {"member": "Y", "note": "As the cell repeats, its added Y atoms form endless sheets of sites under 4.7 Å apart. Its own record lists a doubt.", "r²SCAN+rVV10": 13.9, "PBEsol": 14.3, "LDA": 14.5}], "agreement": {"margin": 1.5, "all methods": {"on_each_member's_sign": {"agree": 5, "disagree": 0}, "on_each_pair's_order": {"agree": 8, "disagree": 1, "too_close_to_tell": 1}}, "PBEsol against r²SCAN+rVV10": {"on_each_member's_sign": {"agree": 5, "disagree": 0}, "on_each_pair's_order": {"agree": 9, "disagree": 0, "too_close_to_tell": 1}, "mean_difference": 0.74, "mean_absolute_difference_as_percent_of_the_mean_size": 7.4, "mean_absolute_difference_in_changes_between_members_as_percent_of_their_mean_size": 18.3}, "LDA against r²SCAN+rVV10": {"on_each_member's_sign": {"agree": 5, "disagree": 0}, "on_each_pair's_order": {"agree": 8, "disagree": 1, "too_close_to_tell": 1}, "mean_difference": 17.9, "mean_absolute_difference_as_percent_of_the_mean_size": 64.3, "mean_absolute_difference_in_changes_between_members_as_percent_of_their_mean_size": 172.9}}}, {"quantity": "the gap, in eV", "methods_and_checks": ["DFT in VASP at 0 K, in small ordered cells, from structures that the learned potential PET-MAD proposed. Each functional has its own relaxations, but for the hybrids and any G₀W₀, which are on the r²SCAN+rVV10 structures. Of the checks against measurements that bear on such cells, HSE06 passed 1 and missed none, as the members' records say. A doped cell is one arrangement in one shape of cell, either of which can decide the sign of a change."], "members": [{"member": "Al", "note": "As the cell repeats, its added Al atoms form endless sheets of sites under 4.7 Å apart. Its own record lists a doubt.", "r²SCAN+rVV10": 2.58, "PBEsol": 2.22, "LDA": 2.19, "HSE06": 3.84, "dielectric-dependent hybrid": 3.81}, {"member": "Ga", "note": "As the cell repeats, its added Ga atoms form endless rows of sites under 4.7 Å apart. Its own record lists a doubt.", "r²SCAN+rVV10": 2.5, "PBEsol": 2.12, "LDA": 2.09, "HSE06": 3.74, "dielectric-dependent hybrid": 3.64}, {"member": "La", "note": "Its own record lists a doubt.", "r²SCAN+rVV10": 2.96, "PBEsol": 2.61, "LDA": 2.59, "HSE06": 4.21, "dielectric-dependent hybrid": 4.42}, {"member": "Sc", "note": "As the cell repeats, its added Sc atoms form endless sheets of sites under 4.7 Å apart. Its own record lists a doubt.", "r²SCAN+rVV10": 2.52, "PBEsol": 2.17, "LDA": 2.12, "HSE06": 3.75, "dielectric-dependent hybrid": 3.66}, {"member": "Y", "note": "As the cell repeats, its added Y atoms form endless sheets of sites under 4.7 Å apart. Its own record lists a doubt.", "r²SCAN+rVV10": 2.79, "PBEsol": 2.42, "LDA": 2.39, "HSE06": 3.99, "dielectric-dependent hybrid": 4.04}], "agreement": {"margin": 0.02, "all methods": {"on_each_member's_sign": {"agree": 5, "disagree": 0}, "on_each_pair's_order": {"agree": 9, "disagree": 0, "too_close_to_tell": 1}}, "PBEsol against r²SCAN+rVV10": {"on_each_member's_sign": {"agree": 5, "disagree": 0}, "on_each_pair's_order": {"agree": 9, "disagree": 0, "too_close_to_tell": 1}, "mean_difference": -0.362, "mean_absolute_difference_as_percent_of_the_mean_size": 13.6, "mean_absolute_difference_in_changes_between_members_as_percent_of_their_mean_size": 6.7}, "LDA against r²SCAN+rVV10": {"on_each_member's_sign": {"agree": 5, "disagree": 0}, "on_each_pair's_order": {"agree": 9, "disagree": 0, "too_close_to_tell": 1}, "mean_difference": -0.394, "mean_absolute_difference_as_percent_of_the_mean_size": 14.8, "mean_absolute_difference_in_changes_between_members_as_percent_of_their_mean_size": 7.6}, "HSE06 against r²SCAN+rVV10": {"on_each_member's_sign": {"agree": 5, "disagree": 0}, "on_each_pair's_order": {"agree": 9, "disagree": 0, "too_close_to_tell": 1}, "mean_difference": 1.24, "mean_absolute_difference_as_percent_of_the_mean_size": 46.3, "mean_absolute_difference_in_changes_between_members_as_percent_of_their_mean_size": 11.8}, "dielectric-dependent hybrid against r²SCAN+rVV10": {"on_each_member's_sign": {"agree": 5, "disagree": 0}, "on_each_pair's_order": {"agree": 9, "disagree": 0, "too_close_to_tell": 1}, "mean_difference": 1.24, "mean_absolute_difference_as_percent_of_the_mean_size": 46.6, "mean_absolute_difference_in_changes_between_members_as_percent_of_their_mean_size": 63.0}}}]}